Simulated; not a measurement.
{"formula": "CuCoGaO4", "space_group": "Imma", "property": "relaxed structure and formation energy", "method": {"name": "r²SCAN+U (U = 2.3 eV on Co)", "program": "dft", "known_error": "On oxides and halides with a U in our tests, it missed measured formation enthalpies by 0.03 eV per atom and volumes by 1% on average. Its competing phases and elements may have used any of our builds. Put on one zero, their energies agreed within 0.13 meV per atom in nine of ten, but about one magnetic run in fifty ended in another state."}, "notes": ["A learned potential took the relaxation's first steps, and DFT finished it. No distortion of lower symmetry was looked for, except any that an order of spins or orbitals brings, so the crystal may be unstable against one.", "The hull is built from a list of measured and predicted phases of these elements, in the same method. Most of those were relaxed by a learned potential and then loosely by DFT, which in a few left the potential's cell as it was.", "The energies of the metals with a U, and of O₂, F₂ and Cl₂, each have a shift that is fitted to measured formation enthalpies.", "A label such as O1 counts that element's sites, in the structure's order.", "The formation energy is relative to fcc Cu, Co's fitted energy, α-Ga and O₂'s fitted energy.", "Our list of phases has no other structure of this formula, so none was compared.", "r²SCAN binds monovalent Cu in oxides too weakly against divalent Cu and the metal, by about 0.1 eV for each Cu atom in our test against measurement. So it makes Cu₂O unstable against CuO and Cu, though the real one is stable.", "Its gap is called direct or indirect in the zone of the magnetic cell, which is twice as large as the crystal's primitive cell and folds its bands.", "r²SCAN+U can choose the wrong magnetic order, or give one to a crystal that really has none."], "caution": "Some of these results are doubtful; see the notes after them.", "values": {"formation_energy_eV_per_atom": -1.432, "energy_above_hull_meV_per_atom": 27, "band_gap_eV": 0.47, "gap_is_direct": false, "least_direct_gap_eV": 0.59, "density_g_per_cm3": 5.94, "volume_Å3_per_atom": 10.24, "magnetic_order": "antiferromagnetic", "kind_of_order_is_decided_in_this_method": true, "net_moment_μB_per_formula_unit": 0.0, "dimensions_of_bonding": 3, "is_polar": false, "nearest_neighbours_Å": {"Co–O": 1.95, "Ga–O": 1.98, "Cu–O": 2.0}, "neighbours": {"Cu": "6 O at 2.00 Å [CuO₆ octahedron, angles 84 to 96°]", "Co": "4 O (2 at 1.95 and 2 at 1.96 Å) [CoO₄ tetrahedron]", "Ga": "6 O at 1.98 Å [GaO₆ octahedron, angles 84 to 96°]", "O1": "1 Co at 1.95 Å, 1 Ga at 1.98 Å and 2 Cu at 2.00 Å", "O2": "1 Co at 1.96 Å, 2 Ga at 1.98 Å and 1 Cu at 2.00 Å"}, "shortest_distances_of_other_pairs_Å": {"Cu–Cu": 2.94, "Ga–Ga": 2.94, "Cu–Ga": 2.94, "Co–Ga": 3.44, "Cu–Co": 3.44, "Co–Co": 3.59}, "lowest_mixture_of_other_formulas": [{"formula": "Ga2O3", "space_group": "C2/m", "share_of_atoms": 0.357, "formation_energy_eV_per_atom": -2.176, "structure_is_from": "the Materials Project"}, {"formula": "Co3O4", "space_group": "Fd-3m", "share_of_atoms": 0.333, "formation_energy_eV_per_atom": -1.309, "structure_is_from": "the Materials Project"}, {"formula": "Cu3O4", "space_group": "P2_1/c", "share_of_atoms": 0.167, "formation_energy_eV_per_atom": -0.753, "structure_is_by_analogy": true}, {"formula": "CuO", "space_group": "C2/c", "share_of_atoms": 0.143, "formation_energy_eV_per_atom": -0.845, "structure_is_from": "the Materials Project"}], "energy_above_that_mixture_meV_per_atom": 27}, "structure": {"cell": {"a": 5.872, "b": 5.873, "c": 8.314}, "sites": [["Cu", "4c", 0.25, 0.25, 0.25], ["Co", "4e", 0, 0.25, 0.6246], ["Ga", "4a", 0, 0, 0], ["O", "8h", 0, 0.0199, 0.2381], ["O", "8i", 0.2257, 0.25, 0.0102]], "relaxed_in": "r²SCAN+U (U = 2.3 eV on Co)", "before_relaxation": {"source": "a calculated one from the Alexandria database", "space_group": "Imma", "cell": {"a": 5.922, "b": 5.939, "c": 8.464}, "sites": [["Cu", "4c", 0.25, 0.25, 0.25], ["Co", "4e", 0, 0.25, 0.6258], ["Ga", "4a", 0, 0, 0], ["O", "8h", 0, 0.0166, 0.2363], ["O", "8i", 0.2279, 0.25, 0.0076]]}}, "notes_on_the_results": {"notes": ["One compound that might be among its lowest competing phases, Cu₅Co₁₉O₃₂ (structure by analogy, space group R3m, with 56 atoms in its primitive cell), went uncalculated, so the energy above the hull may be too low.", "Through its 6 O, Cu shares edges with 2 Cu and 4 Ga, and corners with 6 Co. Through its 4 O, Co shares corners with 6 Cu and 6 Ga. Through its 6 O, Ga shares edges with 4 Cu and 2 Ga, and corners with 6 Co.", "Occupations of the d shells' natural orbitals, out of 1 for each spin, with U = 2.3 eV on Co: Co, majority 0.99 × 4, 0.98 and minority 1.00, 0.96, 0.11 × 2, 0.10.", "The electrons with a U may settle in several states, and this is the lowest that a search found in this cell.", "The crystal has moments on Cu, which has no U, and in our tests on such compounds the gap in r²SCAN+U was typically a third of HSE06's."]}, "run_times": {"relaxation_and_ground_state": ["The learned potential PET-OMat, first guess at the structure, which DFT may not use (14 atoms): 12 s on 4 vCPUs (AMD EPYC).", "r²SCAN+U single point, 10 runs: from 13 s (14 atoms, 4×4×4 k-mesh, spin-polarised) to 31 s (14 atoms, 200 k-points, spin-polarised, light settings) on 4 vCPUs (AMD EPYC), summing to 3.3 min.", "r²SCAN+U single point, 13 runs (spin-polarised): from 9 s (14 atoms, 200 k-points, light settings) to 38 s (28 atoms, 288 k-points) on 16 vCPUs (AMD EPYC), summing to 4.6 min.", "r²SCAN+U search for the lowest filling of the orbitals, 2 runs (spin-polarised, light settings): 16 s (28 atoms, 8 k-points) and 38 s (14 atoms, 16 k-points) on 4 vCPUs (AMD EPYC).", "r²SCAN+U relaxation, 3 runs (spin-polarised): from 20 s (14 atoms, 300 k-points, 5 steps) to 28 s (28 atoms, 72 k-points, 5 steps) on 16 vCPUs (AMD EPYC), summing to 72 s.", "r²SCAN+U single point with band energies, 3 runs (28 atoms, 288 k-points, spin-polarised): from 32 s (bands at 10 k-points) to 58 s (bands at 108 k-points) on 16 vCPUs (AMD EPYC), summing to 2.1 min.", "Together these used 2.4 vCPU-hours."]}}